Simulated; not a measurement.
{"formula": "Na2LiHgF6", "space_group": "P1", "property": "magnetic ground state among collinear orders", "method": {"name": "r²SCAN", "program": "dft", "known_error": "On insulators without a U in our tests, it told rightly whether a magnet has a net moment or is an antiferromagnet in 124 of 135, missed measured ordered moments by 0.4 μB on average, and gave an order to 9 of 22 that really have none. Its competing phases and elements may have used any of our builds. Put on one zero, their energies agreed within 0.13 meV per atom in nine of ten, but about one magnetic run in fifty ended in another state."}, "notes": ["The moments are spins alone, and a site's is that within a sphere whose radius is about 0.4 of its atom's shortest bond.", "A label such as F6 counts that element's sites, in the structure's order.", "The values with spin–orbit coupling rest on a further run, with no atom moved and the spins started along c. All the others leave it out."], "caution": "Some of these results are doubtful; see the notes after them.", "structure": {"cell": {"a": 5.549, "b": 5.577, "c": 5.734, "alpha": 61.19, "beta": 62.66, "gamma": 61.43}, "sites": [["Na", "1a", 0, 0, 0], ["Na", "1a", 0.4715, 0.4947, 0.5068], ["Li", "1a", 0.2031, 0.2061, 0.3564], ["Hg", "1a", 0.703, 0.7023, 0.8666], ["F", "1a", 0.0832, 0.3949, 0.6246], ["F", "1a", 0.309, 0.9379, 0.1838], ["F", "1a", 0.425, 0.8318, 0.6469], ["F", "1a", 0.5704, 0.3348, 0.1385], ["F", "1a", 0.8209, 0.0747, 0.6495], ["F", "1a", 0.9323, 0.5711, 0.1397]], "relaxed_in": "r²SCAN", "starting_structure": "a calculated one from the Alexandria database"}, "values": {"magnetic_order": "ferromagnetic", "kind_of_order_is_decided_in_this_method": false, "net_moment_μB_per_formula_unit": 1.0, "magnetisation_T": 0.089, "site_moments_μB": {"Hg": 0.33, "F6": 0.16, "F4": 0.16, "F5": 0.17, "F3": 0.16}, "with_spin_orbit": {"sizes_of_spin_moments_μB": {"Hg": 0.33, "F": {"from": 0.01, "to": 0.16}}, "net_spin_moment_μB_per_formula_unit": 0.97}, "without_it_on_the_same_k_points": {"sizes_of_spin_moments_μB": {"Hg": 0.33, "F": {"from": 0.01, "to": 0.17}}, "net_spin_moment_μB_per_formula_unit": 1.0}, "list_of_orders_from_another_structure_or_filling": [{"order": "parallel spins", "energy_meV_per_magnetic_atom": 0}, {"order": "spins opposed in 1/3 of the Hg–Hg pairs at 5.59 Å and 1/6 at 5.76 Å", "energy_meV_per_magnetic_atom": 7.6}, {"order": "spins opposed in 2/3 of the Hg–Hg pairs at 5.59 Å and 1/3 at 5.76 Å", "energy_meV_per_magnetic_atom": 16.0}, {"order": "spins opposed in 2/3 of the Hg–Hg pairs at 5.59 Å and 2/3 at 5.76 Å", "energy_meV_per_magnetic_atom": 31}]}, "ground_state": {"method": "r²SCAN", "program": "dft", "energy_above_hull_meV_per_atom": 64}, "notes_on_the_results": {"notes": ["By their coarse meshes of k-points, the list's energies can be several meV off.", "The runs in the list of orders had another structure, spin state or filling of the orbitals than the ground state, so their energies don't measure the coupling of its spins.", "The crystal's relaxation began in space group R3 with 10 atoms in the primitive cell, and didn't keep that symmetry.", "The magnetic order is undecided, since the lowest states are too close to rank with confidence. One of them has opposed spins and no net moment, and the values are for another.", "This is the lowest state found from eight collinear starts. The list's distances and energies, per Hg, are from rougher runs with fewer k-points, on the structure to which parallel spins first relaxed. With the two compared states relaxed and with the full k-points, the best other state (spins opposed in 2/3 of the pairs at 5.59 Å and 1/3 at 5.76 Å) lies 0.5 meV per Hg higher. The gap depends on the order: in r²SCAN and on the same k-points, another state, with opposed spins and no net moment, has a gap that is 0.08 eV wider. The list leaves out further states, from +38 up.", "Parallel spins gain 98 meV per Hg on leaving the crystal's symmetry, under which the electrons share a degenerate level's orbitals equally. That comes from filling some of those orbitals rather than others, together with the distortion, and mostly from the filling if the atoms hardly move.", "In r²SCAN, a gap as narrow as this crystal's is often half the real one, or less."]}}